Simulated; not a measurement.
{"material": "amorphous Si₆₆B₃₄ oxynitride with 5% N", "family": "silicate glasses and oxynitrides", "design": {"base": "Si", "second": "B", "second_percent": 34, "third": null, "third_percent": 0, "fourth": null, "fourth_percent": 0, "nitrogen": 5}, "nominal_atomic_percent": {"B": 12.21, "N": 3.2, "O": 60.89, "Si": 23.7}, "method": "One cell of this glass, which learned potentials quenched from the melt and DFT then relaxed. One cell's values scatter about the glass's. Springs kept the hot anions from pairing. So fast a quench leaves more disorder than a real glass has, and the composition may really crystallise or unmix. VASP then calculated the cells in r²SCAN+rVV10 at one k-point, without spin. A cell counts as relaxed if no force is over 0.15 eV/Å. A learned potential proposes how the ions follow a strain or a field, and directions in which it slides are pinned. That can leave one cell's modulus a fifth too high. The moduli are Voigt's averages, an upper bound. Neighbours are counted within 1.32 times the cation's usual distance to its three nearest anions, and their means are over the cations. The mean bond length averages each kind of bond's median. The formation energy is from the elements' crystals and molecules, whose runs had their own cutoff and k-meshes, with no correction. The electrons' responses are plain r²SCAN's. The spectrum is of independent electrons on a finer mesh, with the empty bands raised by HSE06's shift. Tauc's line is fitted where α is 30,000 to 200,000 per cm, and no gap is given where it ends well below the cells' lowest transitions. The index is at 633 nm, from ε∞ in a finite field, with that spectrum's dispersion.", "check_against_measurements": {"summary": "Against measurements on dense films and bulk glasses of oxides and oxynitrides, this method's mean error, and its root-mean-square error in a change, were: density 1% low and 5% (45 cases); Young's modulus 18% low and 21% (29 cases); index 1% high and 3% (34 cases); dielectric constant κ 3% low and 37% (76 cases); Tauc gap 13% low and 23% (31 cases, and 1 with no value). Over amorphous materials of all sorts, they were 1% high and 2% for 50 bond lengths, and 1% high and 13% for 53 coordination numbers. No formation energy or thermal conductivity was compared.", "properties": {"density": {"bar": "met", "least_change_taken_as_resolved": "12%"}, "Young's modulus": {"bar": "missed, with an error in a change of 21% (23% among films), against a bar of 11% and 64% for predicting no change", "least_change_taken_as_resolved": "26%"}, "refractive index": {"bar": "missed, with an error in a change of 4.1% among films, against a bar of 3.5% and 19% for predicting no change", "least_change_taken_as_resolved": "7%"}, "dielectric constant κ": {"bar": "missed, with an error in a change of 37% (45% among films), against a bar of 15% and 90% for predicting no change", "least_change_taken_as_resolved": "57%"}, "Tauc gap": {"bar": "missed, with an error in a change of 23%, against a bar of 9% and 39% for predicting no change", "least_change_taken_as_resolved": "26%"}, "mean bond length": {"bar": "missed, with an error in a change of 2.7% among films, against a bar of 2% and 22% for predicting no change", "least_change_taken_as_resolved": "4%"}, "mean coordination number": {"bar": "missed, with an error in a change of 13% (15% among films), against a bar of 10% and 69% for predicting no change", "least_change_taken_as_resolved": "17%"}}}, "caution": "Some of these results are doubtful; see the notes after them.", "atoms_in_the_cell": {"B": 13, "N": 3, "O": 63, "Si": 24}, "density_g_per_cm3": 2.171, "youngs_modulus_gpa": 63.054, "mean_coordination": 3.649, "mean_bond_length_angstrom": 1.556, "formation_energy_ev_per_atom": -2.74, "static_dielectric_constant": 3.89, "refractive_index": 1.489, "tauc_gap_ev": 7.752, "bulk_modulus_gpa": 40.758, "shear_modulus_gpa": 25.381, "electronic_dielectric_constant": 2.193, "hse06_gap_between_levels_at_gamma_ev": 6.698, "failures": [], "structure_from_the_learned_potential": {"cubic_cell_side_angstrom": 11.243, "positions_angstrom": {"B": [[4.046, 6.91, 1.51], [3.185, 2.864, 0.703], [7.298, 6.039, 3.939], [10.289, 3.159, 9.978], [10.076, 0.738, 7.213], [2.308, 7.56, 7.885], [7.675, 9.086, 10.335], [2.831, 0.418, 5.72], [0.183, 9.573, 10.689], [8.187, 1.047, 2.276], [5.967, 8.352, 6.254], [6.043, 1.661, 9.415], [11.151, 5.556, 10.277]], "N": [[6.739, 0.867, 2.006], [7.632, 4.597, 3.986], [4.006, 0.521, 6.588]], "O": [[6.112, 4.643, 6.337], [4.161, 6.364, 2.754], [5.331, 11.228, 4.243], [5.097, 7.611, 1.001], [4.954, 10.105, 1.817], [11.059, 9.565, 9.387], [3.841, 5.79, 5.375], [2.183, 2.046, 0.249], [8.087, 7.075, 3.531], [2.935, 4.213, 0.817], [2.451, 1.94, 8.193], [7.204, 8.465, 5.696], [6.459, 1.949, 10.688], [0.016, 1.396, 7.355], [10.769, 5.147, 8.002], [2.541, 8.002, 9.145], [10.516, 4.365, 10.576], [7.024, 2.394, 5.64], [9.468, 3.125, 8.886], [1.518, 9.584, 10.962], [0.388, 0.507, 1.248], [1.92, 1.427, 5.644], [6.877, 1.912, 8.349], [4.397, 2.314, 1.053], [7.082, 9.591, 3.248], [2.811, 10.68, 8.828], [0.138, 2.987, 1.681], [0.563, 9.027, 5.315], [9.085, 0.047, 2.008], [9.331, 9.135, 4.519], [10.448, 9.638, 0.412], [2.879, 6.771, 0.799], [4.116, 9.472, 10.662], [8.991, 1.432, 6.82], [2.496, 8.441, 6.865], [11.189, 9.881, 2.919], [9.378, 8.043, 8.139], [0.225, 6.032, 5.743], [1.938, 6.246, 7.685], [10.419, 6.703, 10.166], [8.63, 2.236, 2.803], [5.055, 9.341, 6.148], [8.39, 5.623, 8.779], [9.907, 10.635, 7.413], [7.972, 7.746, 10.32], [8.69, 4.242, 6.537], [5.566, 7.191, 6.878], [6.666, 9.528, 11.135], [8.363, 9.983, 9.537], [6.112, 6.428, 4.474], [2.845, 8.025, 4.288], [1.863, 5.637, 3.755], [1.287, 5.561, 10.312], [2.649, 10.497, 5.033], [9.156, 4.521, 1.675], [0.548, 5.515, 1.439], [1.283, 3.771, 6.739], [10.748, 4.641, 3.637], [11.015, 7.303, 3.522], [10.88, 2.035, 10.484], [6.71, 0.002, 6.545], [4.787, 1.149, 9.219], [6.714, 3.506, 1.572]], "Si": [[7.39, 1.415, 6.89], [5.37, 5.966, 5.839], [7.869, 8.57, 4.222], [10.547, 10.656, 1.676], [6.021, 10.768, 2.838], [0.323, 5.923, 4.15], [5.219, 9.155, 0.524], [9.652, 9.584, 8.59], [3.198, 6.464, 4.039], [5.286, 10.92, 5.841], [0.598, 1.926, 0.571], [9.273, 4.496, 8.014], [9.036, 6.994, 9.351], [8.011, 3.734, 2.53], [3.564, 0.75, 8.243], [1.382, 2.18, 6.992], [2.728, 9.442, 9.872], [10.831, 8.816, 4.061], [2.173, 8.994, 5.396], [6.015, 2.134, 1.014], [0.816, 5.293, 7.037], [10.742, 4.412, 2.03], [7.394, 3.959, 5.583], [1.933, 5.479, 0.557]]}}, "structure_relaxed_by_dft": {"cubic_cell_side_angstrom": 11.256, "positions_angstrom": {"B": [[4.066, 6.927, 1.497], [3.175, 2.859, 0.699], [7.303, 6.018, 3.94], [10.289, 3.182, 9.978], [10.101, 0.776, 7.25], [2.315, 7.579, 7.899], [7.712, 9.13, 10.365], [2.833, 0.41, 5.751], [0.211, 9.56, 10.74], [8.183, 1.031, 2.27], [5.965, 8.331, 6.255], [6.044, 1.656, 9.443], [11.175, 5.581, 10.278]], "N": [[6.729, 0.856, 2.029], [7.634, 4.573, 3.982], [4.012, 0.507, 6.616]], "O": [[6.082, 4.605, 6.326], [4.179, 6.398, 2.751], [5.336, 11.228, 4.268], [5.119, 7.626, 0.981], [4.954, 10.1, 1.832], [11.102, 9.568, 9.434], [3.826, 5.784, 5.36], [2.171, 2.039, 0.246], [8.081, 7.066, 3.531], [2.925, 4.21, 0.801], [2.46, 1.951, 8.212], [7.207, 8.443, 5.706], [6.464, 1.928, 10.718], [11.255, 1.489, 7.376], [10.772, 5.137, 7.966], [2.57, 8.023, 9.158], [10.549, 4.385, 10.571], [7.02, 2.363, 5.649], [9.439, 3.161, 8.905], [1.551, 9.575, 11.007], [0.338, 0.508, 1.212], [1.918, 1.417, 5.68], [6.866, 1.919, 8.368], [4.39, 2.313, 1.054], [7.084, 9.588, 3.264], [2.796, 10.704, 8.86], [0.132, 2.999, 1.661], [0.568, 9.035, 5.327], [9.07, 0.02, 2.002], [9.336, 9.119, 4.535], [10.483, 9.605, 0.449], [2.898, 6.77, 0.789], [4.152, 9.497, 10.663], [8.981, 1.417, 6.861], [2.505, 8.455, 6.874], [11.186, 9.931, 2.954], [9.405, 8.093, 8.143], [0.252, 6.039, 5.72], [1.919, 6.274, 7.7], [10.437, 6.721, 10.151], [8.644, 2.226, 2.775], [5.058, 9.328, 6.149], [8.402, 5.67, 8.757], [9.993, 10.683, 7.467], [7.997, 7.784, 10.323], [8.662, 4.239, 6.541], [5.553, 7.166, 6.874], [6.696, 9.561, 11.164], [8.42, 10.03, 9.581], [6.118, 6.401, 4.486], [2.847, 8.034, 4.295], [1.865, 5.655, 3.712], [1.3, 5.585, 10.306], [2.664, 10.503, 5.056], [9.157, 4.524, 1.654], [0.547, 5.527, 1.413], [1.338, 3.799, 6.741], [10.757, 4.666, 3.61], [11.038, 7.334, 3.51], [10.882, 2.053, 10.475], [6.707, 11.237, 6.587], [4.788, 1.143, 9.246], [6.713, 3.497, 1.575]], "Si": [[7.383, 1.403, 6.917], [5.354, 5.941, 5.838], [7.871, 8.559, 4.231], [10.54, 10.661, 1.685], [6.019, 10.765, 2.857], [0.328, 5.943, 4.125], [5.245, 9.176, 0.524], [9.704, 9.623, 8.624], [3.199, 6.475, 4.025], [5.289, 10.911, 5.867], [0.582, 1.929, 0.553], [9.264, 4.516, 8.005], [9.053, 7.031, 9.344], [8.022, 3.726, 2.519], [3.565, 0.752, 8.27], [1.395, 2.207, 7.01], [2.748, 9.457, 9.897], [10.842, 8.838, 4.075], [2.18, 9.003, 5.407], [6.007, 2.121, 1.028], [0.824, 5.308, 7.03], [10.748, 4.426, 2.0], [7.377, 3.932, 5.578], [1.943, 5.489, 0.54]]}}, "notes_on_the_results": {"known_limit": "Over the 6 cells of amorphous Si₆₆B₃₄ oxynitride with 5% N, 4 of the 74 B atoms have only two neighbours. The learned potential's fast quench often leaves such atoms, so boron's coordination here, and the properties that depend on it, needn't be a real glass's."}, "run_times": ["melt and quench on the learned potential PET-MAD-S 1.6 (with VASP's single points, to correct its pressure), 6 runs (98 to 103 atoms): 6,186 to 8,020 s each on 4 vCPUs (AMD EPYC).", "r²SCAN+rVV10 relaxation in VASP, 6 runs (98 to 103 atoms): 346 to 1,033 s each on 16 vCPUs (AMD EPYC).", "r²SCAN response to a field in VASP, 4 runs (98 to 103 atoms): 1,071 to 2,017 s each on 16 vCPUs (AMD EPYC, Intel Xeon).", "r²SCAN+rVV10 force constants in VASP, 4 runs (98 to 103 atoms): 376 to 825 s each on 16 vCPUs (AMD EPYC, Intel Xeon).", "r²SCAN+rVV10 elastic constants in VASP, 6 runs (98 to 103 atoms): 587 to 1,215 s each on 16 vCPUs (AMD EPYC, Intel Xeon).", "HSE06 levels in VASP, 4 runs (98 to 103 atoms): 77 to 177 s each on 16 vCPUs (AMD EPYC).", "r²SCAN optical spectrum in VASP, 4 runs (98 to 103 atoms): 506 to 832 s each on 16 vCPUs (AMD EPYC).", "r²SCAN response to a field in VASP (again, by damped steps, as the Born charges had missed their sum rule), 3 runs (98 to 103 atoms): 1,675 to 2,417 s each on 16 vCPUs (AMD EPYC, Intel Xeon)."]}